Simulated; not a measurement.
{"formula": "SrSO4", "space_group": "Pnma", "property": "the electronic and static permittivities, Born charges and optical vibrations at Γ", "method": {"name": "the dielectric response, starting from the crystal as relaxed in PBE+D3", "program": "our DFT code", "run_in": "PBE+D3", "as_run": ["Our DFT code calculated the response to a field and the vibrations at Γ by perturbation theory in PBE+D3, for the relaxed crystal."], "by_quantity": ["birefringence: PBE+D3, of the electrons alone, at long wavelengths; in size", "refractive index: PBE+D3, of the electrons alone, at long wavelengths"], "in_general": "Perturbation theory gives the electronic permittivity and, except in most magnets, the Born charges. Where it can't take the ground state's functional, another stands in. Harmonic vibrations give the ions' part. Against measurements, r²SCAN's electronic permittivity was typically 5% off (HSE06's 2%), at worst 31% high or 66% low, and the top frequency 3%. Across 120 crystals, r²SCAN's static permittivity was typically 4% off below 20, and 21% above. Our DFT code gives the electrons' response and force constants. A repeat uses VASP. Our own scripts take slopes where runs give only forces or Berry phases, impose symmetry and sum rules, find the modes, and apply Gonze and Lee's formulas."}, "notes": ["Our DFT code calculated the response to a field and the vibrations at Γ by perturbation theory in PBE+D3, for the relaxed crystal."], "caution": "Some of these results are doubtful; see the notes after them.", "values": {"electronic_permittivity": 2.81, "static_permittivity": null, "refractive_index": 1.676, "birefringence": 0.012, "lowest_optical_vibration_at_Γ_in_cm⁻¹": -26, "highest_vibration_at_Γ_without_the_longitudinal_shift_in_cm⁻¹": 1204, "highest_vibration_at_Γ_with_the_longitudinal_shift_in_cm⁻¹": 1222}, "structure": {"cell": {"a": 8.373, "b": 5.385, "c": 6.904}, "sites": [["Sr", "4c", 0.1838, 0.25, 0.1579], ["S", "4c", 0.0621, 0.25, 0.6837], ["O", "4c", 0.1954, 0.25, 0.5409], ["O", "4c", 0.4038, 0.25, 0.9099], ["O", "8d", 0.0775, 0.0242, 0.8109]], "relaxed_in": "PBE+D3", "starting_structure": "a measured one from the Crystallography Open Database"}, "notes_on_the_results": {"notes": ["Electronic permittivity ε∞, with the ions held: 2.84 along a, 2.80 along b and 2.80 along c, with a mean of 2.81. Well below the gap and above the vibrations, the mean gives a refractive index of 1.676, and the birefringence is 0.012.", "Born charges in e, as means over directions: Sr +2.67 (principal values +2.45, +2.58 and +2.98), S +3.43, O1 −1.49 (principal values −2.21, −1.16 and −1.09), O2 −1.48 (principal values −2.47, −1.02 and −0.97), O3 −1.56 (principal values −2.29, −1.24 and −1.16).", "The static permittivity is too unsure to count as a result. A vibration at Γ is imaginary, at 26i cm⁻¹, so in PBE+D3 the crystal would distort, unless zero-point motion or heat holds it. The ions' response holds only at a minimum. Moving the atoms along the vibration at 26i cm⁻¹ would lower the space group to P2_1/c. As calculated, the static permittivity would be 8.62 along a, 57.4 along b and 9.69 along c, with a mean of 25.2.", "Optical vibrations at Γ, without the longitudinal shift, run from 26i to 1204 cm⁻¹, and number 69. The lowest one's kinetic energy is 60% Sr and 40% O, and the highest one's 56% O and 44% S. With the field that a long polar wave brings, the highest frequency in any direction is 1222 cm⁻¹.", "By site, the lowest vibration's kinetic energy is 60% Sr, 18% O2 and 15% O3."], "on_the_method": {"caveats": ["The static permittivity is too unsure to count as a result. A vibration at Γ is imaginary, at 26i cm⁻¹, so in PBE+D3 the crystal would distort, unless zero-point motion or heat holds it."]}}, "run_times": {"this_calculation": ["Our DFT code, PBE+D3 DFPT Γ-point phonons, permittivity and Born charges with their ground state (24 atoms, 36 k-points): 1.8 min on 16 vCPUs (AMD EPYC)."]}}